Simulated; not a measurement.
{"formula": "In2SnO5", "space_group": "Pnma", "property": "lattice thermal conductivity", "of": {"temperature_K": 300}, "method": {"name": "the phonons' Boltzmann equation with three-phonon, four-phonon and isotope scattering, and wave-like tunnelling between branches, on forces from r²SCAN", "program": "The DFT code, phono3py 4.13 and FourPhonon 1.3, with our own scripts for the force constants", "known_error": "In our test of r²SCAN near 300 K on 7 crystals with such strongly damped phonons, it was typically a factor of 1.4 from the measured value, and mostly too low."}, "notes": ["The crystal is taken as perfectly ordered, and any mixing of its elements on one kind of site, as in a solid solution, would usually lower the conductivity, and greatly if their masses differ widely.", "The conductivity is a mean over directions, for the perfect lattice as it is at 0 K, whether or not that survives to this temperature.", "The force constants were fitted to the forces in 46 randomly displaced supercells, with Born charges found by perturbation theory with r²SCAN.", "The strongest bonds set the cubic forces' share, which says little of a loosely held atom.", "The carriers' medians are weighted by the heat that each mode carries, and that of the free path needn't be the product of the other two. These medians follow whichever modes still carry the heat, so more scattering can raise them.", "Branches are counted from the lowest at each wavevector.", "The phonons' mesh has 165 wavevectors, and a listed mode's share of the heat is that of all its equivalent wavevectors together. The modes nearest Γ also stand for the longer waves that the mesh misses, so their shares, and those of the lowest frequencies, depend on the mesh. The four-phonon rates are sampled at random, so the lifetime and share of a mode that is scattered mostly that way can be far off.", "Tunnelling between branches is in the conductivity, and is left out of the shares of the heat and of the medians.", "An element's sites are numbered in the order in which the structure lists them.", "Wavevectors q are in the reciprocal axes of the conventional cell.", "The values leave out spin–orbit coupling.", "The remaining notes are on the crystal's structure and ground state.", "The gap of an oxide of Zn, Cd, In or tetravalent Sn in r²SCAN is often half the real one."], "caution": "Some of these results are doubtful; see the notes after them.", "structure": {"cell": {"a": 7.239, "b": 3.675, "c": 15.129}, "sites": [["In", "4c", 0.0914, 0.25, 0.092], ["In", "4c", 0.1479, 0.25, 0.7395], ["Sn", "4c", 0.1214, 0.25, 0.4269], ["O", "4c", 0.3033, 0.25, 0.3273], ["O", "4c", 0.3568, 0.25, 0.5078], ["O", "4c", 0.3862, 0.25, 0.1528], ["O", "4c", 0.4101, 0.25, 0.6838], ["O", "4c", 0.4263, 0.25, 0.9588]], "relaxed_in": "r²SCAN", "starting_structure": "a calculated one from the Alexandria database"}, "values": {"conductivity_W_per_m_K": 2.3, "conductivity_by_axis_W_per_m_K": {"a": 2.6, "b": 2.4, "c": 1.8}, "isotopically_pure_conductivity_W_per_m_K": 2.3, "conductivity_in_100_nm_grains_W_per_m_K": 1.8, "conductivity_by_axis_within_one_100_nm_grain_W_per_m_K": {"a": 2.0, "b": 1.8, "c": 1.5}, "frequency_below_which_heat_is_carried_in_100_nm_grains_cm-1": {"50%": 62, "90%": 299}, "percent_of_heat_by_the_lowest_three_branches_in_100_nm_grains": 45, "lattice_thermal_diffusivity_mm2_per_s": 0.87, "isochoric_heat_capacity_MJ_per_m3_K": 2.6, "heat_carriers": {"median_free_path_nm": 19, "median_speed_km_per_s": 2.9, "median_lifetime_ps": 5.7, "percent_of_heat_capacity_that_carries_half_the_heat": 0.27}, "frequency_below_which_heat_is_carried_cm-1": {"50%": 45, "90%": 218}, "percent_of_heat_by_frequency_cm-1": {"0 to 50": 51, "50 to 100": 26, "100 to 150": 7, "150 to 200": 4, "200 to 250": 2, "250 to 300": 1, "300 to 350": 1, "350 to 400": 1, "400 to 450": 2, "over 450": 3}, "percent_of_heat_by_branch": {"1": 13, "2": 38, "3": 7, "4": 4, "5": 11, "6": 1, "7 to 96": 27}, "modes_that_carry_the_most_heat": [{"branch": 2, "at": "q = (0, 1/11, 0)", "equivalent_wavevectors": 2, "frequency_cm-1": 30, "speed_km_per_s": 3.5, "lifetime_ps": 63, "percent_of_heat": 11.7}, {"branch": 2, "at": "q = (1/5, 0, 0)", "equivalent_wavevectors": 2, "frequency_cm-1": 33, "speed_km_per_s": 3.3, "lifetime_ps": 56, "percent_of_heat": 10.9}, {"branch": 5, "at": "q = (0, 0, 1/3)", "equivalent_wavevectors": 2, "frequency_cm-1": 43, "speed_km_per_s": 5.5, "lifetime_ps": 12, "percent_of_heat": 5.0}, {"branch": 3, "at": "q = (1/5, 0, 0)", "equivalent_wavevectors": 2, "frequency_cm-1": 55, "speed_km_per_s": 5.8, "lifetime_ps": 6.9, "percent_of_heat": 4.0}, {"branch": 2, "at": "q = (1/5, 0, 1/3)", "equivalent_wavevectors": 4, "frequency_cm-1": 38, "speed_km_per_s": 3.1, "lifetime_ps": 15, "percent_of_heat": 3.9}, {"branch": 1, "at": "q = (1/5, 0, 1/3)", "equivalent_wavevectors": 4, "frequency_cm-1": 36, "speed_km_per_s": 2.9, "lifetime_ps": 13, "percent_of_heat": 2.9}, {"branch": 2, "at": "q = (0, 1/11, 1/3)", "equivalent_wavevectors": 4, "frequency_cm-1": 35, "speed_km_per_s": 3.1, "lifetime_ps": 12, "percent_of_heat": 2.9}, {"branch": 5, "at": "q = (0, 1/11, 1/3)", "equivalent_wavevectors": 4, "frequency_cm-1": 65, "speed_km_per_s": 5.5, "lifetime_ps": 3.6, "percent_of_heat": 2.7}], "heat_capacity_weighted_anharmonic_linewidth_percent_of_frequency": 7.7, "cubic_forces_at_classical_thermal_displacements_percent_of_harmonic": 14, "four_phonon_percent_of_heat_carrying_phonons_scattering": 17, "tunnelling_percent_of_conductivity": 32}, "ground_state": {"method": "r²SCAN", "program": "dft", "energy_above_hull_meV_per_atom": 77, "magnetic_order": "none"}, "notes_on_the_results": {"notes": ["The conductivity would be 17% higher without four-phonon scattering, and unchanged in the relaxation-time approximation.", "Our own correction for the longest sound waves, which phono3py's mesh samples poorly, gives 16% of the conductivity.", "The grains' walls are taken to scatter every phonon. The conductivity in grains includes 0.72 W/(m K) of tunnelling, which was calculated again with the walls' scattering added to the modes' widths. The values by axis within one grain include tunnelling.", "Tunnelling isn't calculated again for the mean values without four-phonon scattering and with one isotope of each element, but is held at 0.72 W/(m K).", "By the fitted force constants, the lowest optical mode at Γ is 43 cm⁻¹, moving the atoms mostly along a, with 57% of its kinetic energy on In (49% on In2), 29% on O (11% on O1) and 13% on Sn; and the lowest mode of the waves that double the cell, at q = (0, 0, 1/2), is 28 cm⁻¹, moving the atoms mostly along a, with 55% of its kinetic energy on In (32% on In2 and 23% on In1), 24% on Sn and 20% on O. Under 40 cm⁻¹ the fit can be off by tens of cm⁻¹, and can hide a weak instability. A mode can be low because its atoms are heavy, so these shares needn't show which atom is held most loosely.", "At 300 K its phonons are strongly damped. Heat then also shifts their frequencies, which is left out, and can change the value by a third or more.", "A separate calculation of its harmonic spectrum, by frozen waves, found no imaginary mode at its own wavevectors."]}, "run_times": {"this_property": ["Drawing of randomly displaced supercells: 2 s on 4 vCPUs (AMD EPYC).", "r²SCAN single point, 50 runs: from 8 s (96 atoms, 4 k-points) to 2.1 min (160 atoms, 12 k-points) on 16 vCPUs, summing to 34 min.", "r²SCAN DFPT permittivity and Born charges with their ground state (32 atoms, 36 k-points, further k-points of its own for the field's response): 3.2 min on 16 vCPUs (Intel Xeon).", "phono3py and FourPhonon, phonon Boltzmann transport with three-phonon scattering and randomly sampled four-phonon processes, after a fit of force constants to given forces (32 atoms, 165 three-phonon q-points): 5.9 min on 16 vCPUs (AMD EPYC).", "Together these used 12 vCPU-hours."]}}